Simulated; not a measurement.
{"formula": "Ba2ZnSe3", "space_group": "Pnma", "property": "refractive index and optical absorption", "method": {"name": "r²SCAN+rVV10 by independent particles, moved to HSE06's gap, without excitons, local fields, phonons or spin–orbit coupling", "program": "dft", "known_error": "In our tests on 54 crystals with direct gaps over 1.2 eV, it missed the refractive index measured below the gap by 3% on average, while Abbe numbers were about a quarter too high, and absorption near the edge was often only half the measured."}, "notes": ["The onsets share the error of HSE06's gap. In our tests on 150 semiconductors to which it gave 1 to 4 eV, HSE06 missed the measured gap by 0.3 eV on average, and was up to about 1 eV too narrow in ionic ones.", "The remaining notes are on the crystal's structure and ground state.", "The gap in r²SCAN+rVV10 is typically 20 to 30% too narrow, by our tests."], "caution": "Some of these results are doubtful; see the notes after them.", "values": {"refractive_index_at_long_wavelengths": 2.37, "electronic_permittivity": 5.61, "refractive_index_at_589_nm": 2.52, "refractive_index_at_589_nm_by_polarisation": {"along a": 2.5, "along b": 2.55, "along c": 2.51}, "birefringence_at_long_wavelengths": 0.041, "birefringence_at_589_nm": 0.052, "abbe_number": null, "onset_of_direct_absorption_at_1_per_μm_eV": 2.77, "onset_above_band_gap_eV": 0.15, "onset_of_direct_absorption_at_10_per_μm_eV": 3.47, "direct_absorption_at_589_nm_per_μm": 0, "efficiency_of_an_ideal_solar_cell_0.5_μm_thick_by_direct_absorption_percent": 7.2}, "structure": {"cell": {"a": 9.105, "b": 4.402, "c": 17.648}, "sites": [["Ba", "4c", 0.0816, 0.25, 0.2121], ["Ba", "4c", 0.2505, 0.25, 0.9562], ["Zn", "4c", 0.1372, 0.25, 0.6355], ["Se", "4c", 0.1823, 0.25, 0.7731], ["Se", "4c", 0.375, 0.25, 0.5708], ["Se", "4c", 0.4934, 0.25, 0.1017]], "relaxed_in": "r²SCAN+rVV10", "starting_structure": "a calculated one from the Materials Project"}, "ground_state": {"method": "r²SCAN+rVV10", "program": "dft", "energy_above_hull_meV_per_atom": 0, "magnetic_order": "none"}, "notes_on_the_results": {"notes": ["Every transition is moved up by 0.49 eV, which makes the least direct gap 2.62 eV, as in HSE06. That is also its band gap.", "The transition across r²SCAN+rVV10's least direct gap, at Γ, is forbidden or nearly so: its Kane energy 2|p|²/m is under 0.01 eV. The first transition at that point whose mean Kane energy is 1 eV or more lies 0.10 eV higher.", "Some polarisation reaches 1 per μm at 2.74 eV, and at 2.88 eV all of them do, a spread of 0.14 eV. By axis, it is first reached at 2.75 eV along a, 2.88 eV along b and 2.74 eV along c.", "Up to 10 eV, the mean ε₂, smoothed, has a peak of 9.9 at 6.5 eV.", "The mean index rises by 0.1440 from 656 to 486 nm, for an Abbe number of 10.6, which doesn't count, since the crystal absorbs at or near those wavelengths.", "Sunlight (AM1.5G) offers 4.9 mA/cm² above the band gap of 2.62 eV, of which a film 500 nm thick on a mirror, with no reflection at its front, absorbs 3.4. With only the radiative loss of a perfect absorber with that gap, a film's efficiency would be 7.2%.", "Spin–orbit coupling, which is left out, narrows the least direct gap by 0.14 eV, and may move the onsets by as much."]}, "run_times": {"this_property": ["HSE06 single point with band energies (24 atoms, 18 k-points, bands at 4 k-points): 42 s on 32 vCPUs (AMD EPYC).", "r²SCAN+rVV10 single point with independent-particle optics, 2 runs (24 atoms, 30 k-points): 34 s (1 k-point for the optics, 85 empty bands) and 16 min (164 empty bands) on 16 vCPUs (AMD EPYC).", "Together these used 4.8 vCPU-hours."]}}